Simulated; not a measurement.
{"material": "amorphous SiO₂/largely crystalline HfO₂ with an oxide layer of 75% Ti and 25% Y", "family": "dipole layers between amorphous silica and largely crystalline hafnia", "design": {"dopant": "Ti", "codopant": "Y", "share": 25}, "added_cations_1e14_per_cm2": {"Ti": 5.44, "Y": 1.81}, "method": "Learned potentials made this structure. NEP89 quenched the two films, and PET-MAD relaxed them, and then, with every mass set to 25 u, melted the middle of the stack at 5000 K, held it at 3200 K for 4.5 ps, cooled it to 1400 K in 9 ps and then to 100 K, and relaxed it. r²SCAN at 500 eV (PAW, Γ point, dipole correction) then relaxed it for up to 12 steps, towards 0.12 eV/Å. Atoms tagged 0 stayed where the potentials put them, and those tagged 2 moved as one body. The undoped stacks' and crystalline oxides' values were calculated beforehand in the DFT code, with the same PAW files. A threshold shift is the vacuum step of a blank, which is the same stack with a layer of HfO₂, less this stack's.", "check_against_measurements": "This method missed its check: for six elements, differences between mean shifts were 0.32 V off, where 0.25 was allowed and predicting no change gives 0.44. That supports a large change's direction, and not its size. The other quantities are unchecked. Measured with Ti alone, in other stacks: about +0.25 V for 1 nm of its oxide (Maeng et al., Applied Physics Letters 96, 082905, 2010). Measured with Y alone, in other stacks: −0.14 V for 0.1 nm of its oxide, and −0.22 V for 0.7 nm (Zheng et al., IEEE Transactions on Electron Devices, 2022).", "limits": "There is no silicon channel, gate metal or fixed charge, and the layer was put at the interface by hand. The potentials have no explicit long-range electrostatics. PET-MAD's energies favour large dipoles more than r²SCAN's do, so it probably exaggerates differences between layers. The slab's free faces can set its gap. The melt's height is fixed by an assumed volume for each oxide, which the added thickness mostly repeats.", "note": "This is one small glass. Its step scatters from glass to glass by 0.6 to 1.2 V, depending on the layer, so only the mean of many is a prediction. A state's shares are as the DFT code divides it among the atoms, and another division would give other shares.", "zero_of_the_shifts": "The blank only adds HfO₂ to HfO₂, which should shift nothing, yet its vacuum step lies 0.26 ± 0.05 V from that of the stack with no layer, for an unknown cause. So the zero of these shifts is unsure by about that much, and those from the blank were mostly more negative than the measured ones. This layer's mean shift is negative from the blank and positive from the stack with no layer, so the calculation doesn't show which way it moves a threshold.", "threshold_shift_of_all_cells_V": {"mean": -0.105, "standard_error": 0.063, "cells": 127, "mean_from_the_stack_with_no_layer": 0.158}, "r2SCAN": {"vacuum_step_hafnia_less_silica_eV": -1.071, "slab_gap_eV": 3.236, "highest_filled_state_shares": {"Si": 0.0, "O": 0.95, "Hf": 0.04, "Ti": 0.01, "Y": 0.0}, "lowest_empty_state_shares": {"Si": 0.01, "O": 0.2, "Hf": 0.01, "Ti": 0.78, "Y": 0.0}, "threshold_shift_V": -0.455, "largest_force_left_eV_per_angstrom": 0.085, "dopants": {"Ti": {"effective_coordination_number": 4.25, "oxygen_bond_angstrom": 1.858, "share_of_its_oxygens_on_Si": 0.48, "share_of_its_oxygens_on_Hf": 0.52}, "Y": {"effective_coordination_number": 6.06, "oxygen_bond_angstrom": 2.291, "share_of_its_oxygens_on_Si": 0.18, "share_of_its_oxygens_on_Hf": 0.73}}, "Si_O_Si_bridges": 40, "oxygens_on_one_Si": 16, "O_O_bonds": 0}, "structure_from_the_learned_potentials": {"cell_angstrom": [10.5, 10.5, 29.0], "elements": "Si Si O O Si O Si O Si Si O O O O O O Si O O Si O O Si O O O O O Si O O O O Si O O Si Si O O Si O Si Si O O Si Si O O O O O O Si O O O O O O O Si O O Si O Si Si O O Si O O O Hf Hf O Hf Hf O Hf Hf O O O O O O Hf O O O O O O O O O Hf Hf O O O Hf Hf O O O Hf O O O O Hf O Hf O O Hf Hf O Hf Hf Hf Hf O O O O O Hf O Hf O O O O O Hf O O O Hf O Ti Ti O O Ti Ti Y Ti O O O Y O O O O O Ti O O O O", "tags": "10101111000111100010000110110000000110011110001110101001110001100001000111221222111212212211122122212112111212222121112212112121112222112121112211111111111111111111111", "positions_angstrom": [[0.312, 6.674, 13.859], [3.743, 7.962, 6.243], [0.965, 7.101, 15.28], [6.683, 7.696, 8.138], [9.5, 9.241, 12.418], [1.229, 7.758, 9.605], [6.177, 4.727, 15.382], [2.725, 5.632, 9.336], [7.82, 4.75, 7.296], [2.595, 2.684, 7.572], [5.491, 1.182, 6.409], [10.152, 5.22, 14.043], [3.812, 2.832, 12.543], [5.922, 1.24, 12.974], [5.989, 9.565, 10.342], [7.615, 5.301, 8.814], [2.109, 6.927, 8.552], [10.08, 1.79, 8.408], [6.222, 6.886, 10.534], [6.416, 6.373, 9.022], [4.412, 10.348, 8.371], [3.906, 3.559, 7.891], [4.159, 0.345, 6.835], [5.09, 0.477, 15.701], [5.917, 8.181, 12.729], [9.396, 4.462, 7.132], [3.445, 0.431, 13.52], [4.378, 0.937, 10.867], [6.806, 7.455, 6.526], [1.114, 6.364, 7.42], [6.284, 1.548, 8.906], [2.072, 2.208, 9.008], [2.573, 7.153, 5.39], [4.028, 4.717, 9.012], [5.128, 5.672, 8.359], [0.364, 1.86, 10.96], [10.477, 8.781, 9.462], [6.64, 1.864, 7.34], [7.368, 5.939, 6.27], [1.345, 6.709, 12.597], [10.347, 1.673, 12.486], [0.332, 7.878, 17.913], [5.336, 7.552, 14.139], [9.496, 8.738, 6.598], [3.752, 9.564, 5.943], [1.523, 3.654, 6.899], [4.343, 1.309, 12.471], [0.724, 1.381, 9.47], [4.594, 4.042, 10.343], [0.493, 5.216, 5.203], [3.976, 5.442, 12.426], [6.892, 3.44, 7.063], [9.891, 8.053, 13.514], [9.544, 8.254, 8.159], [1.056, 6.641, 5.828], [9.654, 8.748, 10.871], [0.707, 10.245, 9.362], [8.827, 2.307, 12.625], [3.296, 7.754, 7.807], [2.926, 1.389, 6.682], [8.011, 1.134, 6.943], [1.741, 4.247, 15.732], [4.674, 4.062, 11.949], [10.473, 7.84, 5.646], [5.292, 7.533, 5.91], [9.605, 1.288, 6.914], [10.063, 10.273, 6.533], [5.299, 0.39, 9.63], [0.107, 3.94, 6.195], [7.954, 8.522, 6.056], [10.096, 2.412, 5.806], [5.516, 8.224, 11.129], [6.278, 2.376, 20.174], [8.069, 7.338, 18.552], [1.897, 4.106, 21.98], [8.617, 0.605, 23.362], [2.573, 2.62, 18.424], [4.616, 7.611, 21.787], [3.37, 0.607, 23.372], [6.031, 2.357, 22.262], [9.819, 2.641, 16.056], [9.64, 7.882, 19.706], [6.857, 10.328, 14.198], [9.868, 4.109, 21.776], [0.463, 2.404, 20.081], [9.867, 0.608, 21.78], [4.666, 2.36, 23.738], [8.525, 7.337, 16.067], [4.616, 0.611, 21.784], [0.784, 5.857, 22.262], [2.246, 9.576, 16.334], [5.701, 6.068, 14.609], [5.943, 9.33, 20.191], [9.865, 7.608, 21.777], [1.896, 7.609, 21.982], [5.493, 7.909, 17.778], [9.914, 2.36, 23.736], [7.474, 9.358, 23.786], [7.474, 5.853, 23.791], [4.706, 7.646, 19.536], [6.031, 9.357, 22.264], [8.659, 1.67, 18.891], [4.411, 3.465, 17.998], [2.224, 2.358, 23.797], [8.355, 5.782, 17.311], [6.933, 0.503, 19.511], [3.261, 2.296, 20.21], [2.225, 9.358, 23.796], [4.858, 0.78, 18.638], [3.369, 7.607, 23.374], [7.146, 0.607, 21.97], [4.616, 4.115, 21.786], [1.896, 0.607, 21.984], [0.67, 9.243, 20.072], [0.783, 2.357, 22.265], [2.983, 7.229, 18.399], [7.102, 8.547, 16.961], [5.629, 5.805, 19.956], [9.915, 9.354, 23.736], [8.62, 7.604, 23.363], [6.136, 4.033, 19.049], [7.473, 2.355, 23.785], [10.248, 0.58, 19.479], [2.007, 9.038, 18.368], [0.782, 9.356, 22.265], [8.542, 1.306, 16.767], [7.146, 4.107, 21.972], [3.891, 8.028, 11.128], [1.989, 0.605, 18.807], [8.125, 4.541, 19.054], [7.143, 7.605, 21.978], [3.369, 4.107, 23.373], [9.915, 5.855, 23.733], [8.619, 4.105, 23.361], [3.334, 9.199, 19.899], [3.726, 7.685, 14.01], [4.666, 5.858, 23.748], [7.163, 10.366, 17.662], [2.223, 5.858, 23.793], [10.148, 4.206, 19.492], [1.595, 4.264, 18.674], [0.124, 6.017, 20.12], [4.668, 9.36, 23.742], [6.029, 5.855, 22.269], [0.769, 2.441, 13.555], [5.126, 2.192, 16.678], [3.102, 6.986, 12.43], [3.067, 1.783, 16.471], [7.573, 4.24, 14.704], [3.291, 0.328, 15.421], [3.751, 0.562, 20.012], [1.604, 5.913, 17.164], [0.339, 3.657, 14.901], [6.209, 3.883, 12.404], [6.753, 2.492, 17.415], [7.447, 1.622, 14.926], [10.294, 8.883, 15.91], [10.436, 0.043, 12.776], [10.105, 5.029, 17.493], [8.018, 9.738, 12.736], [8.376, 9.954, 15.561], [8.662, 9.703, 19.852], [7.306, 2.841, 13.475], [6.05, 8.615, 15.142], [5.165, 3.464, 15.314], [10.154, 0.077, 17.472], [6.461, 5.13, 16.952]]}, "structure_after_r2SCAN": {"cell_angstrom": [10.5, 10.5, 29.0], "elements": "Si Si O O Si O Si O Si Si O O O O O O Si O O Si O O Si O O O O O Si O O O O Si O O Si Si O O Si O Si Si O O Si Si O O O O O O Si O O O O O O O Si O O Si O Si Si O O Si O O O Hf Hf O Hf Hf O Hf Hf O O O O O O Hf O O O O O O O O O Hf Hf O O O Hf Hf O O O Hf O O O O Hf O Hf O O Hf Hf O Hf Hf Hf Hf O O O O O Hf O Hf O O O O O Hf O O O Hf O Ti Ti O O Ti Ti Y Ti O O O Y O O O O O Ti O O O O", "tags": "10101111000111100010000110110000000110011110001110101001110001100001000111221222111212212211122122212112111212222121112212112121112222112121112211111111111111111111111", "positions_angstrom": [[0.374, 6.816, 13.678], [3.743, 7.962, 6.243], [1.079, 7.275, 15.061], [6.683, 7.696, 8.138], [9.506, 9.366, 12.342], [1.235, 7.766, 9.596], [6.268, 4.901, 15.299], [2.722, 5.626, 9.325], [7.82, 4.75, 7.296], [2.595, 2.684, 7.572], [5.491, 1.182, 6.409], [10.265, 5.341, 13.857], [3.903, 2.946, 12.525], [6.023, 1.408, 12.861], [6.053, 9.604, 10.282], [7.615, 5.301, 8.814], [2.109, 6.927, 8.552], [10.08, 1.79, 8.408], [6.243, 6.901, 10.525], [6.416, 6.373, 9.022], [4.412, 10.348, 8.371], [3.906, 3.559, 7.891], [4.159, 0.345, 6.835], [5.214, 0.649, 15.545], [5.991, 8.268, 12.643], [9.396, 4.462, 7.132], [3.546, 0.518, 13.395], [4.406, 0.995, 10.818], [6.806, 7.455, 6.526], [1.114, 6.364, 7.42], [6.284, 1.548, 8.906], [2.072, 2.208, 9.008], [2.573, 7.153, 5.39], [4.028, 4.717, 9.012], [5.128, 5.672, 8.359], [0.381, 1.814, 10.924], [10.512, 8.809, 9.417], [6.64, 1.864, 7.34], [7.368, 5.939, 6.27], [1.406, 6.881, 12.42], [10.423, 1.745, 12.468], [0.527, 8.113, 17.682], [5.432, 7.722, 14.077], [9.496, 8.738, 6.598], [3.752, 9.564, 5.943], [1.523, 3.654, 6.899], [4.442, 1.433, 12.391], [0.744, 1.361, 9.436], [4.64, 4.086, 10.339], [0.493, 5.216, 5.203], [4.029, 5.571, 12.4], [6.892, 3.44, 7.063], [9.893, 8.141, 13.373], [9.544, 8.254, 8.159], [1.056, 6.641, 5.828], [9.685, 8.886, 10.805], [0.783, 10.241, 9.255], [8.947, 2.466, 12.598], [3.296, 7.754, 7.807], [2.926, 1.389, 6.682], [8.011, 1.134, 6.943], [1.926, 4.456, 15.518], [4.74, 4.196, 11.94], [10.473, 7.84, 5.646], [5.292, 7.533, 5.91], [9.605, 1.288, 6.914], [10.063, 10.273, 6.533], [5.314, 0.404, 9.606], [0.107, 3.94, 6.195], [7.954, 8.522, 6.056], [10.096, 2.412, 5.806], [5.567, 8.274, 11.067], [6.473, 2.618, 19.939], [8.288, 7.5, 18.304], [2.104, 4.365, 21.731], [8.823, 0.864, 23.113], [2.737, 2.874, 18.22], [4.822, 7.87, 21.537], [3.577, 0.866, 23.122], [6.238, 2.616, 22.012], [9.975, 2.891, 15.901], [9.837, 8.099, 19.453], [6.944, 10.52, 14.095], [10.074, 4.368, 21.526], [0.68, 2.658, 19.812], [10.073, 0.867, 21.53], [4.873, 2.62, 23.489], [8.699, 7.53, 15.846], [4.822, 0.87, 21.534], [0.99, 6.116, 22.012], [2.38, 9.764, 16.142], [5.766, 6.236, 14.547], [6.122, 9.606, 19.939], [10.071, 7.868, 21.527], [2.103, 7.868, 21.732], [5.69, 8.131, 17.58], [10.121, 2.619, 23.486], [7.681, 9.617, 23.536], [7.68, 6.112, 23.541], [4.886, 7.89, 19.322], [6.237, 9.616, 22.014], [8.865, 1.896, 18.675], [4.591, 3.676, 17.826], [2.43, 2.617, 23.548], [8.54, 5.931, 17.012], [7.155, 0.76, 19.291], [3.457, 2.53, 19.993], [2.431, 9.617, 23.547], [5.03, 1.052, 18.354], [3.575, 7.867, 23.124], [7.352, 0.866, 21.721], [4.823, 4.374, 21.537], [2.102, 0.867, 21.734], [0.863, 9.476, 19.836], [0.99, 2.616, 22.016], [3.173, 7.461, 18.194], [7.326, 8.742, 16.816], [5.847, 6.081, 19.754], [10.122, 9.613, 23.487], [8.826, 7.863, 23.113], [6.324, 4.309, 18.855], [7.679, 2.614, 23.535], [10.459, 0.817, 19.247], [2.192, 9.261, 18.17], [0.989, 9.616, 22.015], [8.726, 1.51, 16.578], [7.353, 4.366, 21.722], [3.941, 8.114, 11.049], [2.181, 0.837, 18.589], [8.332, 4.765, 18.81], [7.349, 7.864, 21.729], [3.575, 4.366, 23.123], [10.121, 6.114, 23.484], [8.826, 4.364, 23.111], [3.529, 9.452, 19.68], [3.818, 7.863, 13.96], [4.872, 6.117, 23.498], [7.331, 10.594, 17.448], [2.429, 6.117, 23.543], [10.347, 4.468, 19.255], [1.806, 4.543, 18.455], [0.335, 6.274, 19.879], [4.874, 9.619, 23.493], [6.235, 6.114, 22.02], [0.93, 2.505, 13.462], [5.312, 2.322, 16.597], [3.174, 7.132, 12.396], [3.202, 2.0, 16.293], [7.714, 4.475, 14.664], [3.416, 0.533, 15.275], [3.955, 0.811, 19.768], [1.813, 6.158, 16.93], [0.524, 3.827, 14.72], [6.288, 4.078, 12.377], [6.945, 2.704, 17.254], [7.538, 1.823, 14.823], [10.485, 9.105, 15.671], [10.457, 0.124, 12.834], [10.314, 5.281, 17.267], [8.026, 9.89, 12.587], [8.541, 10.156, 15.359], [8.862, 9.932, 19.6], [7.427, 3.063, 13.426], [6.2, 8.789, 15.029], [5.319, 3.61, 15.19], [10.335, 0.3, 17.24], [6.564, 5.336, 16.856]]}, "run_times": ["melt and quench of 2 cells with the learned potential PET-MAD, 64 runs (167 atoms): 3,027 to 7,310 s each on 4 vCPUs (AMD EPYC, Intel Xeon).", "r²SCAN relaxation, 128 runs (167 atoms): 113 to 884 s each on 16 vCPUs (AMD EPYC, Intel Xeon).", "HSE06 single point, 4 runs (167 atoms): 478 to 940 s each on 16 vCPUs (AMD EPYC, Intel Xeon)."]}